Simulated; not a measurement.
{"material": "amorphous SiO₂/largely crystalline HfO₂ with an oxide layer of 50% La and 50% Sr", "family": "dipole layers between amorphous silica and largely crystalline hafnia", "design": {"dopant": "La", "codopant": "Sr", "share": 50}, "added_cations_1e14_per_cm2": {"La": 3.63, "Sr": 3.63}, "method": "Learned potentials made this structure. NEP89 quenched the two films, and PET-MAD relaxed them, and then, with every mass set to 25 u, melted the middle of the stack at 5000 K, held it at 3200 K for 4.5 ps, cooled it to 1400 K in 9 ps and then to 100 K, and relaxed it. r²SCAN at 500 eV (PAW, Γ point, dipole correction) then relaxed it for up to 12 steps, towards 0.12 eV/Å. Atoms tagged 0 stayed where the potentials put them, and those tagged 2 moved as one body. The undoped stacks' and crystalline oxides' values were calculated beforehand in the DFT code, with the same PAW files. A threshold shift is the vacuum step of a blank, which is the same stack with a layer of HfO₂, less this stack's.", "check_against_measurements": "This method missed its check: for six elements, differences between mean shifts were 0.32 V off, where 0.25 was allowed and predicting no change gives 0.44. That supports a large change's direction, and not its size. The other quantities are unchecked. Measured with Sr alone, in other stacks: the most negative of five caps of unknown dose (Kirsch et al., Applied Physics Letters, 2008), whose shifts were 0.25 to 0.6 V in size (Sivasubramani et al., VLSI Symposium 2007).", "limits": "There is no silicon channel, gate metal or fixed charge, and the layer was put at the interface by hand. The potentials have no explicit long-range electrostatics. PET-MAD's energies favour large dipoles more than r²SCAN's do, so it probably exaggerates differences between layers. The slab's free faces can set its gap. The melt's height is fixed by an assumed volume for each oxide, which the added thickness mostly repeats.", "note": "This is one small glass. Its step scatters from glass to glass by 0.6 to 1.2 V, depending on the layer, so only the mean of many is a prediction. A state's shares are as the DFT code divides it among the atoms, and another division would give other shares.", "zero_of_the_shifts": "The blank only adds HfO₂ to HfO₂, which should shift nothing, yet its vacuum step lies 0.26 ± 0.05 V from that of the stack with no layer, for an unknown cause. So the zero of these shifts is unsure by about that much, and those from the blank were mostly more negative than the measured ones.", "threshold_shift_of_all_cells_V": {"mean": -0.976, "standard_error": 0.083, "cells": 127, "mean_from_the_stack_with_no_layer": -0.716}, "r2SCAN": {"vacuum_step_hafnia_less_silica_eV": 1.069, "slab_gap_eV": 3.206, "highest_filled_state_shares": {"O": 0.94, "Si": 0.0, "Hf": 0.05, "Sr": 0.0, "La": 0.0}, "lowest_empty_state_shares": {"O": 0.69, "Si": 0.26, "Hf": 0.0, "Sr": 0.04, "La": 0.0}, "threshold_shift_V": -1.523, "largest_force_left_eV_per_angstrom": 0.116, "dopants": {"La": {"effective_coordination_number": 5.71, "oxygen_bond_angstrom": 2.451, "share_of_its_oxygens_on_Si": 0.43, "share_of_its_oxygens_on_Hf": 0.71}, "Sr": {"effective_coordination_number": 5.0, "oxygen_bond_angstrom": 2.52, "share_of_its_oxygens_on_Si": 0.55, "share_of_its_oxygens_on_Hf": 0.64}}, "Si_O_Si_bridges": 40, "oxygens_on_one_Si": 16, "O_O_bonds": 0}, "structure_from_the_learned_potentials": {"cell_angstrom": [10.5, 10.5, 30.0], "elements": "O O Si Si Si O O O Si O O Si O O Si O Si O Si Si O O O O O Si O Si O O O O Si O Si Si O O Si O O O O Si O O O O O O Si O O Si O O O O O O Si O Si O Si Si O O O Si Si O O O O O O O Hf O O Hf O Hf O Hf Hf O Hf O Hf Hf O O Hf O O O Hf O O O O O O Hf O O Hf O O Hf O O Hf O Hf O Hf O Hf Hf Hf O Hf O Hf O O O Hf O O O O O O O O O Hf O O Hf Sr La O O O La O O Sr O Sr La O O Sr O La O", "tags": "111000111001100110111010000111100000001000100111101011110011111010111000221111211121221112211211222122211221112111112111122122111212121122111112111111111111111111", "positions_angstrom": [[5.367, 9.171, 10.892], [9.731, 0.932, 10.669], [2.046, 6.79, 11.207], [5.177, 0.056, 7.11], [10.236, 8.836, 7.495], [8.065, 0.122, 8.809], [4.904, 2.816, 13.158], [3.457, 0.237, 10.434], [6.489, 0.656, 16.493], [1.141, 4.42, 7.889], [4.697, 5.555, 5.929], [0.841, 4.478, 12.919], [4.895, 1.023, 16.272], [2.021, 5.082, 5.524], [1.091, 3.98, 6.323], [3.657, 7.042, 10.842], [4.854, 7.837, 11.626], [6.965, 6.523, 7.072], [9.128, 10.111, 9.913], [4.62, 3.967, 9.459], [1.282, 6.377, 9.778], [5.476, 10.496, 8.673], [8.082, 6.757, 9.51], [4.266, 1.364, 6.71], [8.49, 2.088, 7.08], [3.159, 6.142, 6.055], [2.283, 10.496, 5.739], [5.065, 0.08, 10.234], [1.904, 5.419, 12.111], [1.649, 2.038, 10.63], [5.562, 3.89, 10.791], [9.384, 10.019, 6.7], [2.674, 8.983, 6.253], [4.204, 9.258, 6.83], [2.622, 1.268, 6.723], [8.585, 3.684, 6.736], [8.774, 4.814, 7.916], [2.877, 6.382, 7.642], [2.794, 1.489, 9.673], [6.706, 0.15, 6.503], [2.934, 7.616, 5.371], [1.292, 8.655, 7.084], [4.801, 4.115, 15.651], [8.154, 0.487, 7.231], [1.854, 2.555, 6.144], [8.286, 9.089, 10.91], [3.215, 4.729, 9.577], [9.642, 10.409, 19.051], [4.048, 2.454, 9.26], [9.471, 7.399, 7.303], [5.919, 2.635, 11.915], [7.084, 4.106, 6.145], [8.782, 6.708, 11.961], [0.348, 1.789, 11.574], [5.807, 1.225, 11.082], [6.327, 7.037, 11.449], [10.009, 3.853, 5.89], [5.543, 4.683, 8.293], [4.422, 7.952, 13.148], [1.429, 8.063, 11.916], [7.819, 7.521, 10.952], [7.646, 5.858, 14.247], [3.275, 7.14, 16.535], [2.164, 1.002, 8.282], [8.989, 6.531, 13.637], [2.068, 5.464, 8.705], [0.48, 0.96, 12.924], [7.441, 2.849, 12.274], [0.396, 10.466, 15.442], [8.352, 6.4, 7.935], [6.032, 5.204, 6.819], [10.206, 9.215, 9.076], [9.451, 3.268, 22.985], [1.945, 10.128, 22.366], [2.506, 1.282, 20.754], [6.7, 0.566, 18.119], [9.218, 7.91, 14.421], [1.008, 8.405, 19.914], [3.387, 8.528, 22.814], [9.53, 2.638, 14.584], [7.201, 3.925, 20.523], [8.681, 3.508, 16.208], [10.029, 8.612, 24.629], [5.989, 3.624, 22.046], [1.975, 1.533, 24.291], [3.156, 1.492, 22.628], [6.874, 2.352, 19.38], [5.064, 5.586, 21.824], [0.926, 1.884, 14.963], [4.204, 3.31, 22.78], [8.762, 1.349, 22.78], [0.84, 10.285, 20.582], [7.692, 0.891, 20.626], [6.886, 4.684, 23.525], [6.045, 0.09, 21.789], [0.939, 5.586, 18.904], [9.842, 6.962, 22.743], [7.288, 7.675, 24.556], [6.013, 6.548, 23.604], [2.493, 2.698, 16.336], [9.956, 10.103, 22.489], [1.58, 3.484, 22.491], [2.056, 8.58, 24.444], [6.891, 2.064, 22.882], [2.8, 7.913, 17.905], [0.702, 6.854, 24.204], [1.799, 6.744, 22.506], [5.806, 9.456, 20.139], [5.622, 7.299, 20.5], [8.987, 8.337, 17.759], [1.968, 4.959, 24.514], [4.05, 2.349, 15.027], [8.537, 2.783, 18.253], [1.454, 3.078, 18.816], [5.218, 4.982, 17.409], [6.953, 7.489, 18.986], [8.795, 5.172, 22.745], [5.232, 3.215, 18.412], [0.934, 3.926, 20.594], [4.881, 6.903, 16.257], [2.513, 6.809, 19.631], [3.099, 5.104, 22.805], [0.587, 3.316, 24.185], [4.496, 6.188, 19.082], [8.458, 8.471, 23.151], [9.971, 1.351, 24.472], [10.256, 1.738, 18.633], [9.797, 4.87, 21.023], [10.435, 1.935, 20.65], [7.455, 10.265, 23.148], [1.221, 4.394, 17.206], [9.992, 5.142, 24.525], [2.761, 1.01, 14.275], [5.472, 8.32, 22.367], [7.428, 6.69, 22.008], [3.565, 7.977, 20.863], [4.017, 6.695, 23.866], [4.383, 10.452, 23.052], [7.127, 4.997, 16.96], [8.427, 8.764, 20.97], [7.756, 9.463, 19.301], [1.473, 0.37, 18.584], [7.348, 1.887, 15.87], [0.763, 10.201, 24.078], [5.26, 5.572, 13.831], [7.496, 7.436, 16.297], [2.626, 5.011, 20.766], [5.231, 1.808, 20.786], [2.81, 5.571, 16.806], [0.622, 9.012, 17.261], [2.365, 7.921, 15.452], [1.652, 3.617, 13.981], [8.641, 0.328, 14.157], [9.996, 5.053, 16.519], [8.446, 4.368, 10.915], [3.512, 1.566, 18.679], [10.198, 5.432, 13.541], [6.988, 9.787, 15.792], [9.297, 6.768, 19.764], [0.04, 2.562, 16.781], [2.177, 9.347, 13.655], [0.006, 3.409, 11.852]]}, "structure_after_r2SCAN": {"cell_angstrom": [10.5, 10.5, 30.0], "elements": "O O Si Si Si O O O Si O O Si O O Si O Si O Si Si O O O O O Si O Si O O O O Si O Si Si O O Si O O O O Si O O O O O O Si O O Si O O O O O O Si O Si O Si Si O O O Si Si O O O O O O O Hf O O Hf O Hf O Hf Hf O Hf O Hf Hf O O Hf O O O Hf O O O O O O Hf O O Hf O O Hf O O Hf O Hf O Hf O Hf Hf Hf O Hf O Hf O O O Hf O O O O O O O O O Hf O O Hf Sr La O O O La O O Sr O Sr La O O Sr O La O", "tags": "111000111001100110111010000111100000001000100111101011110011111010111000221111211121221112211211222122211221112111112111122122111212121122111112111111111111111111", "positions_angstrom": [[5.39, 9.085, 10.856], [9.788, 0.878, 10.698], [2.148, 6.677, 11.24], [5.177, 0.056, 7.11], [10.236, 8.836, 7.495], [8.065, 0.122, 8.809], [5.088, 2.73, 13.145], [3.5, 0.195, 10.414], [6.854, 0.287, 16.514], [1.141, 4.42, 7.889], [4.697, 5.555, 5.929], [0.968, 4.335, 12.942], [5.257, 0.652, 16.286], [2.021, 5.082, 5.524], [1.091, 3.98, 6.323], [3.756, 6.909, 10.834], [4.958, 7.718, 11.595], [6.965, 6.523, 7.072], [9.136, 10.11, 9.921], [4.628, 3.938, 9.45], [1.318, 6.351, 9.811], [5.476, 10.496, 8.673], [8.146, 6.756, 9.496], [4.266, 1.364, 6.71], [8.49, 2.088, 7.08], [3.159, 6.142, 6.055], [2.283, 10.496, 5.739], [5.105, 0.021, 10.246], [2.0, 5.276, 12.084], [1.697, 2.003, 10.598], [5.545, 3.855, 10.779], [9.384, 10.019, 6.7], [2.674, 8.983, 6.253], [4.204, 9.258, 6.83], [2.622, 1.268, 6.723], [8.585, 3.684, 6.736], [8.774, 4.814, 7.916], [2.877, 6.382, 7.642], [2.848, 1.456, 9.664], [6.706, 0.15, 6.503], [2.934, 7.616, 5.371], [1.292, 8.655, 7.084], [5.26, 3.782, 15.66], [8.154, 0.487, 7.231], [1.854, 2.555, 6.144], [8.293, 9.09, 10.9], [3.209, 4.676, 9.525], [10.176, 10.033, 18.989], [4.086, 2.42, 9.22], [9.471, 7.399, 7.303], [6.025, 2.602, 11.847], [7.084, 4.106, 6.145], [8.954, 6.759, 11.912], [0.461, 1.663, 11.599], [5.879, 1.167, 11.055], [6.443, 6.971, 11.412], [10.009, 3.853, 5.89], [5.543, 4.683, 8.293], [4.574, 7.818, 13.126], [1.58, 7.949, 11.972], [7.91, 7.504, 10.943], [7.784, 5.914, 14.136], [3.726, 6.807, 16.557], [2.164, 1.002, 8.282], [9.174, 6.497, 13.565], [2.068, 5.464, 8.705], [0.742, 0.769, 12.878], [7.553, 2.874, 12.115], [0.89, 10.179, 15.419], [8.352, 6.4, 7.935], [6.032, 5.204, 6.819], [10.206, 9.215, 9.076], [10.05, 2.858, 22.973], [2.545, 9.719, 22.354], [3.031, 0.92, 20.76], [7.088, 0.167, 18.132], [9.566, 7.801, 14.394], [1.538, 8.032, 19.93], [3.987, 8.119, 22.802], [9.855, 2.29, 14.621], [7.747, 3.502, 20.498], [9.098, 3.118, 16.295], [10.629, 8.203, 24.617], [6.585, 3.221, 22.057], [2.575, 1.124, 24.279], [3.756, 1.082, 22.616], [7.365, 1.92, 19.392], [5.653, 5.185, 21.807], [1.306, 1.65, 14.913], [4.804, 2.901, 22.769], [9.362, 0.94, 22.768], [1.38, 9.904, 20.614], [8.237, 0.458, 20.584], [7.486, 4.275, 23.513], [6.632, -0.339, 21.791], [1.47, 5.227, 18.893], [10.441, 6.553, 22.732], [7.888, 7.266, 24.544], [6.612, 6.139, 23.592], [2.91, 2.447, 16.227], [10.556, 9.694, 22.478], [2.18, 3.075, 22.479], [2.656, 8.171, 24.433], [7.492, 1.647, 22.847], [3.293, 7.546, 17.946], [1.302, 6.445, 24.192], [2.399, 6.334, 22.494], [6.376, 9.023, 20.141], [6.157, 6.893, 20.48], [9.482, 7.984, 17.738], [2.568, 4.55, 24.502], [4.475, 2.042, 15.041], [9.021, 2.33, 18.265], [1.969, 2.703, 18.784], [5.7, 4.596, 17.421], [7.475, 7.062, 18.953], [9.395, 4.762, 22.734], [5.737, 2.834, 18.398], [1.518, 3.505, 20.598], [5.329, 6.574, 16.257], [3.021, 6.435, 19.672], [3.699, 4.695, 22.793], [1.187, 2.907, 24.173], [4.994, 5.794, 19.063], [9.058, 8.062, 23.139], [10.571, 0.942, 24.461], [10.791, 1.361, 18.631], [10.389, 4.461, 21.01], [10.964, 1.511, 20.663], [8.055, 9.856, 23.137], [1.672, 4.064, 17.189], [10.592, 4.733, 24.514], [3.131, 0.832, 14.148], [6.072, 7.91, 22.355], [8.031, 6.284, 22.003], [4.138, 7.6, 20.851], [4.617, 6.286, 23.854], [4.983, 10.043, 23.04], [7.597, 4.622, 16.925], [9.019, 8.36, 20.923], [8.311, 9.075, 19.29], [2.005, 0.003, 18.576], [7.716, 1.516, 15.904], [1.363, 9.792, 24.067], [5.441, 5.399, 13.896], [7.882, 7.115, 16.351], [3.185, 4.615, 20.753], [5.767, 1.372, 20.775], [3.247, 5.24, 16.733], [1.123, 8.67, 17.307], [2.821, 7.623, 15.493], [1.792, 3.513, 14.015], [9.084, -0.11, 14.284], [10.417, 4.682, 16.549], [8.709, 4.384, 10.965], [4.046, 1.167, 18.702], [10.265, 5.289, 13.442], [7.323, 9.417, 15.802], [9.808, 6.326, 19.714], [0.503, 2.204, 16.776], [2.462, 9.126, 13.743], [0.121, 3.259, 11.926]]}, "run_times": ["melt and quench of 2 cells with the learned potential PET-MAD, 64 runs (162 atoms): 2,197 to 5,242 s each on 4 vCPUs (AMD EPYC, Intel Xeon).", "r²SCAN relaxation, 128 runs (162 atoms): 117 to 1,333 s each on 16 vCPUs (AMD EPYC, Intel Xeon).", "HSE06 single point, 4 runs (162 atoms): 443 to 691 s each on 16 vCPUs (AMD EPYC)."]}